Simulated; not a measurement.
{"formula": "AgAsTeO6", "space_group": "P-31c", "property": "point defect", "of": {"defect": "Te vacancy"}, "method": {"name": "r²SCAN supercell at one k-point, searched from several starting structures in PBEsol, corrected for its size, and set against HSE06's band edges", "program": "VASP 6.6.1, with our DFT code for the band edges and the permittivity, and pydefect 0.10.1 for the correction"}, "notes": ["Charges from +2 to −6 were calculated, in a supercell of 72 atoms whose images lie 10.0 Å apart. There, at one mean-value k-point, away from Γ, VASP relaxed 67 defect structures with PBEsol, and then, with r²SCAN, the best at each charge that the defect held. A relaxation stops, often at its first step in the second functional, once it is predicted to gain under 4 meV more in the first or 8 meV in the second, and that gain is counted. One that runs out of steps may have up to 50 meV left. The size correction (after Kumagai and Oba) uses a static permittivity of 6.1 to 10.9 by axis.", "The remaining notes are on the crystal's structure and ground state.", "r²SCAN puts Cu's and Ag's filled d levels too high, so such a compound's gap is typically 0.8 to 1.5 eV too narrow, and can close."], "caution": "Some of these results are doubtful; see the notes after them.", "values": {"host_band_gap_eV": 2.11, "stable_charges": null, "transition_levels": [{"charges": "-2/-3", "above_valence_band_eV": null, "below_conduction_band_eV": null}], "formation_energy_with_fermi_level_at_valence_band_top_eV": {"0": 7.22, "-1": 8.2, "-2": null, "-3": 10.33}, "formation_energy_with_fermi_level_in_mid_gap_eV": null, "growth_for_these_energies": {"chemical_potentials_from_elements_at_0_K_eV": {"Te": -1.69}, "in_equilibrium_with": ["solid AgAsO₃ from the Materials Project", "solid Ag₃AsO₄ from the Materials Project", "solid As₂Te₃O₁₁ from the Materials Project"]}, "opposite_growth": {"chemical_potentials_from_elements_at_0_K_eV": {"Te": -1.65}, "in_equilibrium_with": ["solid Ag₃AsO₄ from the Materials Project", "solid As₂Te₃O₁₁ from the Materials Project", "solid TeO₂ from the Materials Project"], "adds_to_formation_energy_eV": 0.04}, "unpaired_electrons": {"-3": 1}}, "structure": {"cell": {"a": 5.023, "c": 10.606}, "sites": [["Ag", "2b", 0, 0, 0], ["As", "2c", "1/3", "2/3", 0.25], ["Te", "2d", "2/3", "1/3", 0.25], ["O", "12i", 0.0135, 0.3848, 0.1504]], "relaxed_in": "r²SCAN", "starting_structure": "a calculated one from the Alexandria database"}, "ground_state": {"method": "r²SCAN", "program": "our DFT code", "energy_above_hull_meV_per_atom": 0, "magnetic_order": "none"}, "notes_on_the_results": {"notes": ["Aligned by the mean electrostatic potential, HSE06's valence-band top lies 0.94 eV below r²SCAN's, and its conduction-band bottom 0.41 eV above r²SCAN's, whose gap is 0.76 eV with the supercell's settings. These values leave out spin–orbit coupling, which narrows the ground state's gap by 0.05 eV. Unless it is said below, a deep level stays put while those edges move, so its depth changes by that edge's shift.", "The level (−2/−3) isn't given: a further hole may well be held like the one before it, but this method can't show how deeply. Whatever that state's energy, the charges −1 and −3 cross 1.06 eV above the valence-band top and 1.05 eV below the conduction-band bottom.", "At a charge of −3, with one unpaired electron and 70% of the atoms' spin on one Ag and two O, one Ag atom nearby moves 4.0 Å, into the empty site, and then has 6 O at 1.99 to 2.16 Å. At a charge of −1, with one unpaired electron and 70% of the atoms' spin on three O, one O atom nearby moves 1.3 Å, and then has 1 O at 1.24 Å, while one other O atom moves 0.8 Å. At a charge of 0, one Ag atom nearby moves 2.2 Å towards the site, and then has 4 O at 2.18 to 2.54 Å, and 3 atoms have between them formed 2 O–O bonds of 1.32 to 1.42 Å.", "By these energies the crystal can't form from O₂ at 1000 K and 1 bar (−1.10 eV for O), so the growth that needs the least of that gas is taken, whether or not it is the best.", "The following capture's numbers are only for information, and aren't settled, since it isn't known whether both of its states are stable. At a charge of 0 the defect can capture an electron from the conduction-band bottom, which frees 1.13 eV. The atoms then rearrange, by 20.7 amu^½ Å in mass-weighted distance, and give 0.53 eV to phonons, so the emission peaks at 0.59 eV. Of that relaxation, 0.23 eV is the correction for the cell's size, mostly for the ions' polarisation beyond it. The motion and its forces are only those within the cell. An atom moves by 1.5 Å or more, so that distance is too long if a like site lies nearer. By the forces that set off that motion, the phonons' mean energy is 36 meV, and so the Huang–Rhys factor is 15. That makes the band 0.33 eV wide at half its height in the cold, and 0.42 eV at 300 K. The two states' parabolas cross 0.16 eV up, which is the classical barrier to capture without light. Any error in HSE06's gap passes into these energies.", "At a charge of +2, +1, 0 and −2 at least one starting structure didn't settle, or rearranged the whole cell, and is left out. At a charge of −4 or above, the vacancy's holes can bond the anions around it in many ways. So further starting structures brought those anions together, or moved one towards the empty site. The most promising new structures, if any, were also relaxed in r²SCAN, and count where it finds them clearly lower. A still lower one isn't ruled out.", "These further numbers aren't settled. By r²SCAN's own states, at +2, +1, 0, −1, −2, −3, −4, −5 and −6, (−2/−3) lies 0.20 eV inside the valence band.", "Whether a charge more positive than −2 is stable isn't known, since that turns on an energy that this method can't give.", "These numbers aren't settled, and are only for information. The charges that came out stable are 0, −1 and −3. With the Fermi level at the valence-band top, the formation energy came out at 8.78 eV at a charge of +2, 7.24 eV at +1 and 10.08 eV or less at −2. A bound isn't a run's energy, but that of the next charge with a weakly bound carrier added. Counted from the valence-band top, the runs put the level (0/−1) at 0.98 eV and the level (−1/−3) at 1.06 eV. In mid-gap the formation energy came out at 7.15 eV.", "With the Fermi level at the valence-band top, the formation energy is 13.90 eV at a charge of −4, 18.95 eV at −5 and 23.05 eV at −6. By these runs those charges are never stable, and in a larger cell the defect may not keep them.", "The size correction reaches 3.1 eV, so the energy at a charge of −3 is less sure. At a charge of −3 it has in effect become Ag on Te's site beside a vacancy of Ag. No barrier to that change was calculated, so a plain vacancy may persist, with other levels. Only the nearest neighbours are listed, so longer bonds may be left out."], "on_the_method": {"known_error": "This sort of defect wasn't checked systematically, but donors' levels deeper than 0.1 eV were 0.4 eV from measured ones on average, and anion vacancies' 0.6 eV; formation energies were 0.5 eV off for Schottky and Frenkel pairs, nearly all in halides, and a like calculation of neutral oxygen vacancies was 0.8 eV off."}}, "run_times": {"this_property": ["Our DFT code, r²SCAN single point (18 atoms, 48 k-points): 11 s on 4 vCPUs (Intel Xeon).", "Our DFT code, HSE06 single point with band energies (18 atoms, 75 k-points, bands at 3 k-points): 97 s on 16 vCPUs (Intel Xeon).", "Our DFT code, r²SCAN single point with band energies (18 atoms, 108 k-points, bands at 4 k-points): 17 s on 4 vCPUs (Intel Xeon).", "Our DFT code, r²SCAN DFPT Γ-point phonons, permittivity and Born charges with their ground state (18 atoms, 108 k-points, further k-points of its own for the field's response): 1.8 min on 16 vCPUs (Intel Xeon).", "pydefect, finite-size charge corrections, 74 runs: 2 to 4 s each on 4 vCPUs, summing to 3.0 min.", "Its runs, timed or not, include those on the perfect crystal, and any on an element, but not those behind its hull of competing phases."]}}